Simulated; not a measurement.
{"formula": "SrMnTa2N4", "space_group": "Cmcm", "property": "altermagnetism and spin splitting", "method": {"name": "r²SCAN", "program": "dft", "known_error": "Its classing of a given order agreed with a second analysis for all 137 antiferromagnets in our tests, so it is as sure as the calculated order and structure."}, "notes": ["The values leave out spin–orbit coupling.", "The remaining notes are on the crystal's structure and ground state.", "r²SCAN can give a metal moments that are too large, or that the real one lacks, and can choose the wrong order."], "caution": "The crystal's structure or ground state is in some doubt; see the notes after the results.", "structure": {"cell": {"a": 3.193, "b": 10.921, "c": 10.943}, "sites": [["Sr", "4c", 0, 0.1013, 0.25], ["Mn", "4c", 0, 0.8315, 0.25], ["Ta", "8f", 0, 0.3705, 0.0479], ["N", "4a", 0, 0, 0], ["N", "4c", 0, 0.4287, 0.25], ["N", "8f", 0, 0.2686, 0.6057]], "relaxed_in": "r²SCAN", "starting_structure": "a calculated one from the Alexandria database"}, "values": {"is_altermagnet": false, "largest_spin_moment_within_a_sphere_μB": 2.6}, "ground_state": {"method": "r²SCAN", "program": "dft", "energy_above_hull_meV_per_atom": 115, "magnetic_order": "antiferromagnetic"}, "notes_on_the_results": {"notes": ["In the calculated order, spins are opposed in all of the Mn–Mn pairs at 3.19 Å. The real crystal's pattern can be another.", "It isn't an altermagnet, since a translation takes one spin's atoms to the other's, which makes the two spins' bands the same at every k-point. None of the orders that were searched is one.", "The remaining notes are on the crystal's structure and ground state.", "In its magnetic order, a distortion strains the crystal by up to 0.4% and shifts atoms by up to 0.06 Å, which is averaged out in the structure that is given.", "The ground state's bands, in r²SCAN, touch or overlap only slightly, and that functional can close a real gap."]}}